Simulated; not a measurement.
{"formula": "NaAg2PS4", "space_group": "I-42m", "property": "refractive index and optical absorption", "method": {"name": "r²SCAN by independent particles, moved to HSE06's gap, without excitons, local fields, phonons or spin–orbit coupling", "program": "dft", "known_error": "In our tests on 54 crystals with direct gaps over 1.2 eV, it missed the refractive index measured below the gap by 3% on average, while Abbe numbers were about a quarter too high, and absorption near the edge was often only half the measured."}, "notes": ["The onsets share the error of HSE06's gap. In our tests on 80 compounds of Cu or Ag, HSE06 missed the measured gap by 0.35 eV on average, and was usually too narrow.", "The remaining notes are on the crystal's structure and ground state.", "r²SCAN puts Cu's and Ag's filled d levels too high, so such a compound's gap is typically 0.6 to 1.1 eV too narrow, and can close."], "values": {"refractive_index_at_long_wavelengths": 2.29, "electronic_permittivity": 5.26, "refractive_index_at_589_nm": 2.42, "refractive_index_at_589_nm_by_polarisation": {"across c": 2.42, "along c": 2.41}, "birefringence_at_long_wavelengths": 0.019, "birefringence_at_589_nm": 0.006, "abbe_number": 13, "onset_of_direct_absorption_at_1_per_μm_eV": 3.27, "onset_above_band_gap_eV": 0.54, "onset_of_direct_absorption_at_10_per_μm_eV": 3.75, "direct_absorption_at_589_nm_per_μm": 0, "efficiency_of_an_ideal_solar_cell_0.5_μm_thick_by_direct_absorption_percent": 2.0}, "structure": {"cell": {"a": 6.134, "c": 9.545}, "sites": [["Na", "2a", 0, 0, 0], ["Ag", "4d", 0, 0.5, 0.25], ["P", "2b", 0, 0, 0.5], ["S", "8i", 0.1968, 0.1968, 0.3801]], "relaxed_in": "r²SCAN", "starting_structure": "a calculated one, made by putting other elements into a structure from the Materials Project or the Crystallography Open Database and relaxing it with the learned potential PET-OMat"}, "ground_state": {"method": "r²SCAN", "program": "dft", "energy_above_hull_meV_per_atom": 0, "magnetic_order": "none"}, "notes_on_the_results": {"notes": ["Every transition is moved up by 0.69 eV, which makes the least direct gap 3.20 eV, as in HSE06. The band gap in HSE06 is 2.73 eV, and without phonons nothing is absorbed between the two.", "The transition across r²SCAN's least direct gap, at Γ, is allowed: its Kane energy 2|p|²/m is 2.16 eV, as a mean over polarisations (0.00 across c and 6.5 along c). Another strong transition lies only 0.07 eV higher, and isn't counted.", "The polarisations' onsets lie close together: their spread, from where one reaches 1 per μm to where all do, is 0.07 eV.", "Up to 10 eV, the mean ε₂, smoothed by 0.1 eV, has peaks of 6.4 at 5.2 eV, 6.3 at 6.4 eV, 6.6 at 7.8 eV and 6.6 at 9.6 eV.", "Sunlight (AM1.5G) offers 3.7 mA/cm² above the band gap of 2.73 eV, of which a film 500 nm thick on a mirror, with no reflection at its front, absorbs 0.9 by direct transitions. With only the radiative loss of a perfect absorber with that gap, a film's efficiency would be 2.0%. With so indirect a gap a real film also absorbs with a phonon's help, as silicon does, and could be far more efficient."]}, "run_times": {"this_property": ["HSE06 single point with band energies (8 atoms, 75 k-points, bands at 6 k-points): 12 s on 16 vCPUs (AMD EPYC).", "r²SCAN single point with independent-particle optics (8 atoms, 5×5×5 k-mesh, 73 bands, k·p interpolation between the k-points): 22 s on 4 vCPUs (AMD EPYC).", "r²SCAN single point with independent-particle optics (8 atoms, 5×5×5 k-mesh, 1 k-point for the optics, 16 empty bands): 11 s on 4 vCPUs (Intel Xeon).", "Together these used 5.4 vCPU-minutes."]}}